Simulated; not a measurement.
{"formula": "Rb2BiSbO4", "space_group": "C2", "property": "spin–orbit splittings at the band edges", "method": {"name": "r²SCAN with spin–orbit coupling", "program": "dft", "known_error": "In our tests on 11 semiconductors with no atom heavier than tellurium, r²SCAN's split-off energies were typically 5% under the measured ones (in Carrier and Wei, arXiv:cond-mat/0403409), while its gaps are usually too narrow, and its spin splittings have had only one test against measurement (Sakano et al., arXiv:1205.3005)."}, "notes": ["The bands, and so the gap, were made self-consistent with spin–orbit coupling, with no atom moved.", "The ground state's gap with the coupling is from another run, whose band edges were sought in another way.", "Coordinates of k are in the reciprocal axes of the conventional cell."], "values": {"r²SCAN_gap_without_the_coupling_eV": 2.38, "r²SCAN_gap_with_the_coupling_eV": 2.23, "valence_top_at": "near k = (0.01, 1, 0.03)", "conduction_bottom_at": "near k = (0.01, 1, −0.1)", "valence_spin_splitting_meV": 13, "valence_spin_splitting_coefficient_α_eV_Å": 0.18, "conduction_spin_splitting_meV": 190, "conduction_spin_splitting_coefficient_α_eV_Å": 0.85}, "structure": {"cell": {"a": 8.075, "b": 8.71, "c": 5.793, "beta": 123.8}, "sites": [["Rb", "2a", 0, 0, 0], ["Rb", "2b", 0, 0.2743, 0.5], ["Bi", "2a", 0, 0.5456, 0], ["Sb", "2b", 0, 0.734, 0.5], ["O", "4c", 0.1779, 0.5929, 0.4718], ["O", "4c", 0.1781, 0.6985, 0.9531]], "relaxed_in": "r²SCAN", "starting_structure": "a calculated one from the Open Quantum Materials Database"}, "ground_state": {"method": "r²SCAN", "program": "dft", "energy_above_hull_meV_per_atom": 7, "magnetic_order": "none"}, "notes_on_the_results": {"notes": ["Without the coupling, neither edge is a threefold level that lies clear of the other bands, so no split-off energy is given.", "Spins at the valence edge: the band's two branches lie 13 meV apart. The edge lies 0.049 Å⁻¹ from the zone-boundary point k = (0, 1, 0), where time reversal makes them meet, and 4.0 meV higher than the band there. Near that point they part by 2αk, with a linear coefficient α of 0.18 eV Å roughly along [0 0 1] and next to nothing across it. The spins keep mostly to one axis, along [1 0 2]. Their component along it makes up 97% of their squared length, with each direction of k weighted by its splitting squared. Rashba's pattern makes up 14% of the spins' squared length, with the same weights.", "Spins at the conduction edge: the band's two branches lie 194 meV apart. The edge lies 0.129 Å⁻¹ from the zone-boundary point k = (0, 1, 0), where time reversal makes them meet, and 59 meV lower than the band there. Near that point they part by 2αk, with a linear coefficient α of 0.85 eV Å roughly along [1 0 3], 0.10 along [0 1 0], and next to nothing at right angles to both. The spins keep mostly to one axis, along [0 0 1]. Their component along it makes up 99% of their squared length, with each direction of k weighted by its splitting squared. Rashba's pattern makes up 4% of the spins' squared length, with the same weights.", "The remaining notes are on the crystal's structure and ground state.", "Without spin–orbit coupling, a wide gap in r²SCAN of an oxide of Bi is typically within about 10% of the measured edge of absorption."]}, "run_times": {"this_property": ["r²SCAN+SOC single point with band energies (8 atoms, 60 k-points, with a search for the band edges over many further k-points): 31 s on 16 vCPUs (Intel Xeon)."]}}